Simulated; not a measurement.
{"formula": "PtGe", "space_group": "Pnma", "property": "Raman spectrum", "method": {"name": "harmonic modes at Γ, from force constants by perturbation theory in r²SCAN", "program": "The DFT code, with our own scripts for the modes and their symmetries", "known_error": "In our tests on 8 metals, half of 23 measured Raman lines were met within 2.1%, but three were 13 to 15% off."}, "notes": ["The lines' areas aren't calculated.", "The k-points can move a metal's low modes far: in our tests a denser mesh raised one by half in one metal, and made a large imaginary one real in another.", "The values leave out spin–orbit coupling."], "caution": "Some of these results are doubtful; see the notes after them.", "values": {"lines_allowed_by_symmetry": 12, "strongest_line_cm-1": null, "strongest_line_percent_of_area": null, "strongest_line_efficiency_1e-9_per_cm_per_sr": null, "total_efficiency_1e-9_per_cm_per_sr": null, "lines": [{"frequency_cm-1": 71, "symmetry": "B1g", "kinetic_energy_and_motion": "Pt 80%, Ge 20%"}, {"frequency_cm-1": 72, "symmetry": "B3g", "kinetic_energy_and_motion": "Pt 88%"}, {"frequency_cm-1": 75, "symmetry": "Ag", "kinetic_energy_and_motion": "Pt 98%"}, {"frequency_cm-1": 106, "symmetry": "Ag", "kinetic_energy_and_motion": "Pt 80%, Ge 20%"}, {"frequency_cm-1": 123, "symmetry": "B2g", "kinetic_energy_and_motion": "Pt 81%, Ge 19%"}, {"frequency_cm-1": 128, "symmetry": "B2g", "kinetic_energy_and_motion": "Pt 99%"}, {"frequency_cm-1": 154, "symmetry": "Ag", "kinetic_energy_and_motion": "Ge 93%; stretches Pt–Ge"}, {"frequency_cm-1": 184, "symmetry": "B3g", "kinetic_energy_and_motion": "Ge 88%; stretches Pt–Ge"}, {"frequency_cm-1": 190, "symmetry": "B1g", "kinetic_energy_and_motion": "Ge 80%, Pt 20%; stretches Pt–Ge"}, {"frequency_cm-1": 190, "symmetry": "B2g", "kinetic_energy_and_motion": "Ge 88%; stretches Pt–Ge"}, {"frequency_cm-1": 217, "symmetry": "Ag", "kinetic_energy_and_motion": "Ge 86%; stretches Pt–Ge"}, {"frequency_cm-1": 253, "symmetry": "B2g", "kinetic_energy_and_motion": "Ge 92%; stretches Pt–Ge"}], "optical_modes_by_where_symmetry_allows_them": {"Raman": "4Ag + 2B1g + 4B2g + 2B3g", "infrared": "3B1u + B2u + 3B3u", "neither Raman nor infrared": "2Au"}}, "structure": {"cell": {"a": 5.777, "b": 3.712, "c": 6.125}, "sites": [["Pt", "4c", 0.003, 0.25, 0.1935], ["Ge", "4c", 0.3131, 0.25, 0.9129]], "relaxed_in": "r²SCAN", "starting_structure": "a measured one from the Crystallography Open Database"}, "ground_state": {"method": "r²SCAN", "program": "dft", "energy_above_hull_meV_per_atom": 0, "magnetic_order": "none"}, "notes_on_the_results": {"notes": ["In r²SCAN the crystal has no gap, so any laser would be in resonance.", "A separate calculation of its harmonic spectrum, by frozen waves, found no imaginary mode at its own wavevectors."]}, "run_times": {"this_property": ["r²SCAN DFPT Γ-point phonons with their ground state (8 atoms, 648 k-points): 9.9 min on 16 vCPUs (AMD EPYC)."]}}